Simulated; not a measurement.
{"material": "amorphous SiO₂/largely crystalline HfO₂ with an oxide layer of 75% Li and 25% Ca", "family": "dipole layers between amorphous silica and largely crystalline hafnia", "design": {"dopant": "Li", "codopant": "Ca", "share": 25}, "added_cations_1e14_per_cm2": {"Ca": 1.81, "Li": 5.44}, "method": "Learned potentials made this structure. NEP89 quenched the two films, and PET-MAD relaxed them, and then, with every mass set to 25 u, melted the middle of the stack at 5000 K, held it at 3200 K for 4.5 ps, cooled it to 1400 K in 9 ps and then to 100 K, and relaxed it. r²SCAN at 500 eV (PAW, Γ point, dipole correction) then relaxed it for up to 12 steps, towards 0.12 eV/Å. Atoms tagged 0 stayed where the potentials put them, and those tagged 2 moved as one body. The undoped stacks' and crystalline oxides' values were calculated beforehand in the DFT code, with the same PAW files. A threshold shift is the vacuum step of a blank, which is the same stack with a layer of HfO₂, less this stack's.", "check_against_measurements": "This method missed its check: for six elements, differences between mean shifts were 0.32 V off, where 0.25 was allowed and predicting no change gives 0.44. That supports a large change's direction, and not its size. The other quantities are unchecked. No measured shift was compared for Ca. No measured shift was compared for Li.", "limits": "There is no silicon channel, gate metal or fixed charge, and the layer was put at the interface by hand. The potentials have no explicit long-range electrostatics. PET-MAD's energies favour large dipoles more than r²SCAN's do, so it probably exaggerates differences between layers. The slab's free faces can set its gap. The melt's height is fixed by an assumed volume for each oxide, which the added thickness mostly repeats.", "note": "This is one small glass. Its step scatters from glass to glass by 0.6 to 1.2 V, depending on the layer, so only the mean of many is a prediction. A state's shares are as the DFT code divides it among the atoms, and another division would give other shares.", "zero_of_the_shifts": "The blank only adds HfO₂ to HfO₂, which should shift nothing, yet its vacuum step lies 0.26 ± 0.05 V from that of the stack with no layer, for an unknown cause. So the zero of these shifts is unsure by about that much, and those from the blank were mostly more negative than the measured ones.", "threshold_shift_of_all_cells_V": {"mean": -0.872, "standard_error": 0.086, "cells": 127, "mean_from_the_stack_with_no_layer": -0.613}, "r2SCAN": {"vacuum_step_hafnia_less_silica_eV": -1.651, "slab_gap_eV": 3.79, "highest_filled_state_shares": {"O": 0.93, "Si": 0.04, "Hf": 0.01, "Li": 0.02, "Ca": 0.0}, "lowest_empty_state_shares": {"O": 0.39, "Si": 0.0, "Hf": 0.61, "Li": 0.0, "Ca": 0.0}, "threshold_shift_V": 0.063, "largest_force_left_eV_per_angstrom": 0.939, "dopants": {"Ca": {"effective_coordination_number": 5.05, "oxygen_bond_angstrom": 2.313, "share_of_its_oxygens_on_Si": 0.64, "share_of_its_oxygens_on_Hf": 0.45}, "Li": {"effective_coordination_number": 3.32, "oxygen_bond_angstrom": 2.058, "share_of_its_oxygens_on_Si": 0.76, "share_of_its_oxygens_on_Hf": 0.47}}, "Si_O_Si_bridges": 43, "oxygens_on_one_Si": 10, "O_O_bonds": 0}, "structure_from_the_learned_potentials": {"cell_angstrom": [10.5, 10.5, 28.0], "elements": "O Si O O Si O O O O O O O Si Si O O Si Si O O Si O O O O O O Si Si O Si Si O Si Si Si O Si O O O Si Si O O O O O Si Si O O Si Si O O O O O O Si O O O O Si O O O O Si O O O O Hf O O Hf O O O O O O O Hf O O O O O O Hf O O O O Hf O O O Hf Hf O O Hf Hf O O O O O O O O Hf O Hf O Hf Hf O Hf O Hf O Hf O Hf Hf O Hf O O Hf O Hf Hf O O Hf O Hf O O Li O Li Ca Li O O Li Ca Li Li", "tags": "1110101000100111000001001001111110110001010111110001001000010100101100101222221122111122212121221122121111222111111212221222212121112121222112111111111111111", "positions_angstrom": [[3.257, 4.338, 10.918], [0.741, 5.49, 14.08], [10.41, 1.453, 10.689], [10.174, 3.996, 5.493], [4.384, 0.829, 10.698], [6.128, 1.006, 5.97], [3.588, 1.934, 9.835], [4.032, 7.667, 8.594], [0.287, 7.834, 7.808], [8.171, 8.088, 8.158], [5.86, 1.458, 10.624], [9.475, 1.37, 5.884], [5.433, 10.312, 6.865], [3.045, 3.455, 9.554], [9.733, 8.588, 10.173], [8.531, 10.401, 11.744], [9.619, 8.668, 8.558], [2.504, 10.096, 7.126], [2.319, 4.42, 5.871], [2.261, 8.677, 6.324], [0.765, 8.012, 6.264], [6.746, 6.968, 10.199], [1.303, 0.606, 6.753], [10.314, 9.224, 5.653], [7.982, 7.949, 12.2], [5.412, 8.695, 6.547], [7.575, 3.194, 5.794], [2.651, 3.974, 12.428], [3.826, 9.034, 12.245], [3.786, 0.248, 12.12], [6.515, 7.373, 11.762], [8.819, 1.385, 11.162], [9.946, 4.139, 10.182], [4.936, 7.294, 7.29], [6.13, 5.944, 14.346], [0.488, 2.94, 10.629], [6.409, 2.52, 8.097], [6.594, 1.3, 9.158], [6.242, 6.45, 7.737], [1.492, 3.086, 9.374], [8.523, 5.543, 8.716], [9.25, 8.959, 11.705], [10.264, 0.127, 6.537], [8.104, 1.379, 9.679], [1.18, 3.27, 12.072], [3.224, 8.807, 13.704], [6.078, 6.095, 12.673], [5.379, 8.501, 12.123], [9.132, 2.937, 6.201], [0.816, 5.0, 6.125], [6.099, 10.469, 8.348], [2.937, 8.342, 11.025], [6.217, 2.586, 6.472], [9.75, 4.507, 8.59], [2.253, 5.291, 13.359], [9.269, 3.171, 7.805], [0.504, 5.069, 7.723], [4.152, 6.164, 6.413], [0.719, 6.55, 5.56], [4.591, 9.875, 10.02], [3.755, 4.588, 6.644], [5.304, 7.221, 15.023], [2.544, 9.824, 8.718], [3.454, 4.271, 8.208], [10.33, 8.779, 12.834], [7.463, 6.754, 8.73], [3.555, 2.923, 13.196], [8.631, 2.558, 12.214], [3.888, 0.28, 6.724], [4.923, 3.544, 6.145], [3.471, 8.821, 9.562], [9.679, 10.195, 8.0], [1.563, 0.64, 18.185], [2.883, 2.353, 20.487], [0.158, 2.345, 20.682], [4.288, 7.594, 20.978], [2.916, 0.596, 22.438], [8.167, 0.597, 22.439], [10.339, 4.158, 16.933], [6.833, 7.679, 18.594], [0.151, 5.841, 20.686], [8.161, 4.096, 22.453], [1.368, 9.174, 16.662], [9.257, 5.973, 16.835], [1.196, 3.392, 18.148], [6.845, 0.537, 18.456], [9.534, 4.092, 20.978], [2.911, 4.093, 22.448], [0.477, 0.59, 22.497], [7.619, 5.958, 14.799], [2.875, 5.839, 20.49], [5.384, 4.532, 14.82], [8.125, 5.839, 20.492], [8.012, 6.001, 18.396], [8.134, 2.355, 20.492], [0.158, 9.34, 20.679], [6.42, 2.671, 17.22], [4.095, 7.565, 18.82], [1.625, 2.344, 22.07], [8.164, 7.592, 22.443], [9.37, 7.625, 18.809], [5.723, 7.599, 22.507], [5.373, 7.568, 17.133], [0.113, 0.385, 16.76], [3.815, 2.378, 16.697], [8.933, 4.102, 18.721], [4.287, 4.096, 20.977], [6.876, 2.347, 22.074], [5.404, 9.344, 20.686], [6.317, 5.535, 17.459], [9.34, 0.516, 18.765], [1.585, 7.68, 18.67], [0.472, 4.153, 15.027], [1.168, 5.699, 17.288], [6.538, 9.286, 16.7], [0.473, 7.593, 22.502], [5.037, 4.11, 16.776], [5.727, 0.596, 22.5], [9.539, 7.59, 20.975], [5.72, 4.096, 22.506], [7.97, 9.348, 18.246], [4.293, 0.597, 20.974], [2.912, 7.592, 22.445], [6.871, 5.845, 22.078], [5.408, 2.348, 20.685], [8.072, 2.164, 18.331], [5.401, 5.847, 20.691], [2.685, 9.377, 18.289], [2.882, 9.343, 20.489], [2.758, 5.936, 18.414], [0.239, 7.525, 17.131], [0.822, 6.908, 14.977], [1.624, 9.34, 22.07], [10.041, 5.633, 13.06], [8.134, 9.343, 20.49], [2.76, 2.289, 18.4], [0.47, 4.091, 22.504], [9.544, 0.592, 20.972], [6.874, 9.344, 22.072], [4.064, 0.578, 18.79], [9.402, 2.247, 16.792], [1.62, 5.84, 22.074], [5.124, 0.682, 15.038], [5.34, 0.555, 16.967], [3.865, 5.95, 16.76], [0.822, 1.05, 15.102], [10.403, 2.434, 14.024], [3.939, 4.128, 18.764], [5.296, 2.848, 13.835], [9.082, 7.375, 14.202], [8.975, 4.404, 12.149], [9.333, 9.209, 16.674], [4.081, 9.274, 16.852], [1.316, 8.545, 13.84], [2.994, 1.029, 14.333], [3.322, 6.868, 14.74], [5.037, 9.211, 14.728]]}, "structure_after_r2SCAN": {"cell_angstrom": [10.5, 10.5, 28.0], "elements": "O Si O O Si O O O O O O O Si Si O O Si Si O O Si O O O O O O Si Si O Si Si O Si Si Si O Si O O O Si Si O O O O O Si Si O O Si Si O O O O O O Si O O O O Si O O O O Si O O O O Hf O O Hf O O O O O O O Hf O O O O O O Hf O O O O Hf O O O Hf Hf O O Hf Hf O O O O O O O O Hf O Hf O Hf Hf O Hf O Hf O Hf O Hf Hf O Hf O O Hf O Hf Hf O O Hf O Hf O O Li O Li Ca Li O O Li Ca Li Li", "tags": "1110101000100111000001001001111110110001010111110001001000010100101100101222221122111122212121221122121111222111111212221222212121112121222112111111111111111", "positions_angstrom": [[3.436, 4.249, 10.74], [1.136, 5.324, 13.798], [10.285, 1.584, 10.989], [10.174, 3.996, 5.493], [4.4, 0.762, 10.669], [6.128, 1.006, 5.97], [3.647, 1.804, 9.693], [4.032, 7.667, 8.594], [0.287, 7.834, 7.808], [8.171, 8.088, 8.158], [5.865, 1.426, 10.643], [9.475, 1.37, 5.884], [5.433, 10.312, 6.865], [3.088, 3.325, 9.45], [9.735, 8.62, 10.18], [8.521, 10.384, 11.805], [9.619, 8.668, 8.558], [2.504, 10.096, 7.126], [2.319, 4.42, 5.871], [2.261, 8.677, 6.324], [0.765, 8.012, 6.264], [6.744, 7.063, 10.134], [1.303, 0.606, 6.753], [10.314, 9.224, 5.653], [8.05, 7.872, 12.208], [5.412, 8.695, 6.547], [7.575, 3.194, 5.794], [3.005, 3.822, 12.254], [3.9, 8.936, 12.19], [3.792, 0.139, 12.07], [6.592, 7.343, 11.7], [8.647, 1.412, 11.24], [10.059, 4.144, 10.152], [4.936, 7.294, 7.29], [6.472, 5.594, 13.95], [0.56, 2.954, 10.64], [6.409, 2.52, 8.097], [6.594, 1.3, 9.158], [6.242, 6.45, 7.737], [1.531, 2.922, 9.353], [8.523, 5.543, 8.716], [9.278, 8.958, 11.727], [10.264, 0.127, 6.537], [8.104, 1.323, 9.679], [1.473, 3.16, 12.012], [3.404, 8.607, 13.655], [6.093, 5.952, 12.384], [5.486, 8.476, 12.114], [9.132, 2.937, 6.201], [0.816, 5.0, 6.125], [6.099, 10.469, 8.348], [2.974, 8.258, 11.0], [6.217, 2.586, 6.472], [9.75, 4.507, 8.59], [2.675, 5.155, 13.171], [9.269, 3.171, 7.805], [0.504, 5.069, 7.723], [4.152, 6.164, 6.413], [0.719, 6.55, 5.56], [4.628, 9.802, 10.01], [3.755, 4.588, 6.644], [5.937, 6.924, 14.756], [2.544, 9.824, 8.718], [3.454, 4.271, 8.208], [10.386, 8.736, 12.832], [7.463, 6.754, 8.73], [4.024, 2.779, 12.866], [8.084, 2.568, 12.207], [3.888, 0.28, 6.724], [4.923, 3.544, 6.145], [3.463, 8.802, 9.548], [9.679, 10.195, 8.0], [2.098, 0.279, 17.897], [3.418, 2.026, 20.097], [0.693, 2.017, 20.292], [4.822, 7.267, 20.587], [3.451, 0.269, 22.048], [8.702, 0.269, 22.048], [10.786, 3.82, 16.553], [7.351, 7.346, 18.237], [0.686, 5.514, 20.296], [8.696, 3.768, 22.063], [1.868, 8.882, 16.319], [9.653, 5.716, 16.365], [1.684, 2.858, 17.522], [7.387, 0.202, 18.091], [10.069, 3.764, 20.587], [3.446, 3.766, 22.058], [1.012, 0.262, 22.107], [8.01, 5.414, 14.045], [3.41, 5.512, 20.1], [5.776, 4.194, 14.444], [8.66, 5.512, 20.102], [8.505, 5.678, 18.001], [8.669, 2.028, 20.102], [0.693, 9.012, 20.288], [6.904, 2.368, 16.892], [4.613, 7.223, 18.462], [2.16, 2.017, 21.679], [8.699, 7.265, 22.052], [9.875, 7.282, 18.445], [6.258, 7.272, 22.117], [5.886, 7.255, 16.794], [0.638, 0.11, 16.466], [4.331, 2.024, 16.291], [9.458, 3.79, 18.325], [4.822, 3.768, 20.587], [7.411, 2.02, 21.684], [5.939, 9.017, 20.295], [6.811, 5.203, 17.065], [9.874, 0.212, 18.39], [2.124, 7.364, 18.289], [0.893, 3.93, 14.666], [1.529, 5.322, 17.14], [7.099, 8.935, 16.346], [1.008, 7.265, 22.112], [5.518, 3.774, 16.379], [6.262, 0.268, 22.11], [10.074, 7.263, 20.584], [6.255, 3.768, 22.116], [8.505, 9.015, 17.88], [4.828, 0.27, 20.583], [3.447, 7.265, 22.054], [7.406, 5.517, 21.687], [5.944, 2.021, 20.294], [8.559, 1.848, 17.947], [5.936, 5.52, 20.301], [3.216, 9.045, 17.91], [3.417, 9.016, 20.099], [3.262, 5.622, 18.035], [0.736, 7.226, 16.792], [1.263, 6.669, 14.772], [2.159, 9.012, 21.679], [10.413, 5.528, 12.833], [8.669, 9.015, 20.1], [3.291, 1.936, 18.007], [1.005, 3.764, 22.113], [10.079, 0.264, 20.582], [7.409, 9.017, 21.681], [4.607, 0.261, 18.409], [9.827, 1.923, 16.392], [2.155, 5.512, 21.683], [5.712, 0.29, 14.697], [5.899, 0.199, 16.596], [4.324, 5.641, 16.37], [1.43, 0.815, 14.864], [11.139, 2.164, 13.726], [4.412, 3.794, 18.364], [6.133, 2.771, 12.856], [9.356, 7.111, 14.072], [8.918, 4.336, 12.694], [9.858, 8.905, 16.322], [4.622, 8.94, 16.499], [1.495, 8.661, 13.839], [3.612, 1.009, 14.23], [3.554, 6.756, 14.432], [5.627, 8.928, 14.289]]}, "run_times": ["melt and quench of 2 cells with the learned potential PET-MAD, 64 runs (157 atoms): 1,968 to 5,883 s each on 4 vCPUs (AMD EPYC, Intel Xeon).", "r²SCAN relaxation, 127 runs (157 atoms): 94 to 970 s each on 16 vCPUs (AMD EPYC, Intel Xeon).", "HSE06 single point, 4 runs (157 atoms): 369 to 795 s each on 16 vCPUs (AMD EPYC, Intel Xeon)."]}